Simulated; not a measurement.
{"title": "an adsorbed PtF₂ taking F from the terrace, and leaving as PtF₃, on Pt(111) with 1 F on the cell's terrace", "sort": "a metal adatom's uptake of a ligand, and its desorption", "process": "chemical etching, by neutral molecules or atoms in a vacuum, with no ions, light or solvent", "equation": "*PtF₂ + *F → PtF₃(g)", "notation": "A star marks an atom or group that is bound to the metal, and (g) one molecule in the gas. The adatom is written with every ligand that touches it, whether or not that also touches the terrace.", "surface": "Pt(111), with one Pt adatom as *PtF₂, and 1 further F on the terrace in each cell (0.9 per nm²). A learned potential relaxed 240 arrangements, and DFT 3 of the lowest that have just those ligands on the adatom, a further F near it and a whole terrace. The lowest that kept those ligands and the terrace in DFT is used, and another form may be lower.", "series": [{"series": "A metal's adatom takes a ligand from the terrace and desorbs (the element that it takes: F; the atoms of that element that it already has: 2; its other ligands, which are O atoms: 0; the atoms of that element on the cell's terrace: 1)", "what_changes": "the metal and its face", "here": "Pt on Pt(111)"}, {"series": "A metal's adatom takes a ligand from the terrace and desorbs (the metal and its face: Pt on Pt(111); the atoms of that element that it already has: 2; its other ligands, which are O atoms: 0; the atoms of that element on the cell's terrace: 1)", "what_changes": "the element that it takes", "here": "F"}, {"series": "A metal's adatom takes a ligand from the terrace and desorbs (the metal and its face: Pt on Pt(111); the element that it takes: F; its other ligands, which are O atoms: 0; the atoms of that element on the cell's terrace: 1)", "what_changes": "the atoms of that element that it already has", "here": 2}, {"series": "A metal's adatom takes a ligand from the terrace and desorbs (the metal and its face: Pt on Pt(111); the element that it takes: F; the atoms of that element that it already has: 2; its other ligands, which are O atoms: 0)", "what_changes": "the atoms of that element on the cell's terrace", "here": 1}], "method": {"slab": "The slab was cut from the bulk crystal, with 4 atomic layers. The lowest 2 are held at the bulk's places. For this record DFT relaxed all but the 32 held atoms of the slab's 68 (Pt₆₅F₃), in a periodic cell of 11.10 by 11.10 Å at 120° (1.07 nm²) that is 22.5 Å high.", "dft": "Plane-wave PAW DFT, with a cutoff of 570 eV (around which the plane waves fade out), a 3×3 mesh of k-points centred on Γ, Gaussian smearing of 0.2 eV and a dipole correction. Each gas is one molecule in a box, at the same cutoff. Structures were converged on r²SCAN+rVV10's own forces, to 0.03 eV/Å unless a doubt says otherwise, by our optimiser, in which a learned potential only chooses the next point. Each energy is then a single point with a search for lower electronic states, magnetic ones included. The values in rev-vdW-DF2 and RPBE are such single points on r²SCAN+rVV10's structures, and not those methods' own minima or saddles. RPBE has no dispersion term, so can put a state that dispersion binds, as it does a large adsorbed molecule, far too high.", "search": "Paths were searched with the potential PET-MAD (PET-MAD-S 1.6, learned from r²SCAN without spin), with D3(BJ) added. From 2 choices of reacting atoms it relaxed 95 poses with the bonds half made, tried to climb from 2 of them to saddles, and drove the bonds from 10 other starts, and found 11 paths, repeats included. The choices were of these sorts: with F pulled along the terrace; with F pulled off the terrace. 3 of the lowest paths were then tried in DFT. The record gives the lowest, preferring those without side reactions. Each saddle has a negative curvature in DFT, and was followed down on both sides. A lower path, or another reaction altogether, may exist. Beside those counts, a second search from 22 new starts, with another learned potential, offered DFT one further path. A further search with the first potential set a terrace's F down all around the group, and pulled it in from 4 places where it came to rest. That gave no path, or none that looked clearly better, for DFT to follow. Lastly, a learned potential tried 260 hops, turns and uptakes, in search of a lower route, with any minima that the terrace's symmetry or an exchange of like atoms relates taken as one. DFT sized 1 route, by a few steps of relaxation at new minima, and across the proposed modes of new saddles.", "zero_point_terms": "They are harmonic, from the vibrations of 7 atoms at and around the reacting bonds, with all the others held.", "warnings": "The optimiser's points go through the program's interface for dynamics, which can warn of a trajectory's energy whenever the search jumps to an unrelated structure. A real change of electronic state at a given structure shows against its single point, and is then listed as a doubt."}, "known_errors": ["This sort of step hasn't been checked against measurements. In a related check of 14 measured bonds of H, O, Cl and I atoms to metals, r²SCAN+rVV10 overbound by a mean 12% (28% in the four with a halogen), where RPBE erred by 5%.", "In 25 such steps whose site and path were searched again, from other seeds and harder, the barrier moved by a mean 0.09 eV (16%). It fell by 0.1 to 0.2 eV in four, and rose by 0.1 to 0.5 eV in six. ", "Energies are electronic ones, extrapolated to no smearing, with no zero-point, thermal or entropy terms and no spin–orbit coupling. They hold for this slab and coverage, and the slab's size wasn't varied for this case.", "The adatom stands for one that a step edge, an ion or earlier etching has supplied, and the cost of making it isn't included. Real metals often etch through a thicker reacted layer, or as dimers and trimers, which weren't calculated."], "doubts": ["The leaving molecule has an open shell, for which semilocal DFT without spin–orbit coupling is less sure. That bears only on the energies to the gas.", "Some of these results are doubtful; see the notes after them."], "reacting_bonds": {"mechanism_searched": "The adatom binds one more F, which may also stay bound to the terrace. The path ends at the adsorbed PtF₃, if that has a minimum, and the desorption is then given only as an energy.", "bonds_to_form": ["Pt65–F68"], "bonds_free_to_break_or_stay": ["Pt53–F68"]}, "outcome": "One saddle was found on the path. The step's largest rise is from the path's end to the products apart. At the path's end the new ligand is clear of the terrace.", "values": [{"quantity": "barrier", "definition": "The energy of the saddle less that of the surface before the step.", "eV": {"r²SCAN+rVV10": 0.68, "rev-vdW-DF2": 0.61, "RPBE": 0.65}, "agreement": "The slab's 2 methods with dispersion span 0.07 eV, or 10% of r²SCAN+rVV10's value.", "zero_point_term_to_add_eV": {"r²SCAN+rVV10": -0.02}}, {"quantity": "reverse barrier", "definition": "The energy of the saddle less that of the path's end.", "eV": {"r²SCAN+rVV10": 0.99, "rev-vdW-DF2": 0.98, "RPBE": 1.16}, "agreement": "The slab's 2 methods with dispersion span 0.01 eV, or 1% of r²SCAN+rVV10's value.", "zero_point_term_to_add_eV": {"r²SCAN+rVV10": -0.03}}, {"quantity": "largest rise", "definition": "Each method's own largest rise from one state to a later one, between the reactants and the products, among the states that it calculated. In r²SCAN+rVV10 it's from the path's end to the products apart.", "eV": {"r²SCAN+rVV10": 3.87, "rev-vdW-DF2": 3.4, "RPBE": 2.22}, "agreement": "The slab's 2 methods with dispersion span 0.47 eV, or 12% of r²SCAN+rVV10's value.", "zero_point_term_to_add_eV": {"r²SCAN+rVV10": -0.03}}, {"quantity": "reaction energy", "definition": "The energy of the products apart less that of the surface before the step. It's negative where the step releases energy. The surface after was relaxed from this path's end, and may not be in its lowest form.", "eV": {"r²SCAN+rVV10": 3.57, "rev-vdW-DF2": 3.02, "RPBE": 1.7}, "agreement": "The slab's 2 methods with dispersion agree on the sign, and span 0.55 eV, or 15% of r²SCAN+rVV10's value. RPBE, without dispersion, has the same sign as r²SCAN+rVV10.", "zero_point_term_to_add_eV": {"r²SCAN+rVV10": -0.02}}, {"quantity": "reaction energy before anything leaves", "definition": "The energy of the path's end less that of the surface before the step. The path's end may not be the adsorbed product's lowest form.", "eV": {"r²SCAN+rVV10": -0.3, "rev-vdW-DF2": -0.38, "RPBE": -0.51}, "agreement": "The slab's 2 methods with dispersion agree on the sign, and span 0.08 eV, or 27% of r²SCAN+rVV10's value. RPBE, without dispersion, has the same sign as r²SCAN+rVV10.", "zero_point_term_to_add_eV": {"r²SCAN+rVV10": 0.01}}, {"quantity": "desorption energy of what leaves", "definition": "The energy of the products apart less that of the path's end. It includes the surface's relaxation afterwards, and no barrier to it was searched for. The path's end may not be the adsorbed product's lowest form.", "eV": {"r²SCAN+rVV10": 3.87, "rev-vdW-DF2": 3.4, "RPBE": 2.22}, "agreement": "The slab's 2 methods with dispersion agree on the sign, and span 0.47 eV, or 12% of r²SCAN+rVV10's value. RPBE, without dispersion, has the same sign as r²SCAN+rVV10.", "zero_point_term_to_add_eV": {"r²SCAN+rVV10": -0.03}}], "rate_constants": {"about": "log₁₀ of rates in s⁻¹ over one saddle at one site, by harmonic transition-state theory. Each takes its method's energies, and r²SCAN+rVV10's quantum vibrations of the atoms that the zero-point terms cover, with those under 50 cm⁻¹ raised to that. The spread is that of the methods with dispersion. It isn't the whole error, since tunnelling, other paths, anharmonic motion and the other atoms' entropy are left out. None is given where a barrier is too low for the theory, or from a molecule that the method binds by under 3kT. They haven't been checked against measurements, and aren't rates of growth or etching.", "tables": [{"of": "From the surface before the step over the saddle. The products lie above this saddle, so the whole step can be far slower.", "rates": [{"celsius": 25, "log10_per_second": {"r²SCAN+rVV10": 1.2, "rev-vdW-DF2": 2.5, "RPBE": 1.8}, "spread_in_decades": 1.3}, {"celsius": 250, "log10_per_second": {"r²SCAN+rVV10": 6.1, "rev-vdW-DF2": 6.9, "RPBE": 6.5}, "spread_in_decades": 0.8}, {"celsius": 600, "log10_per_second": {"r²SCAN+rVV10": 8.8, "rev-vdW-DF2": 9.2, "RPBE": 9.0}, "spread_in_decades": 0.4}]}, {"of": "Backwards from the path's end over the saddle.", "rates": [{"celsius": 25, "log10_per_second": {"r²SCAN+rVV10": -3.6, "rev-vdW-DF2": -3.6, "RPBE": -6.6}, "spread_in_decades": 0.0}, {"celsius": 250, "log10_per_second": {"r²SCAN+rVV10": 3.5, "rev-vdW-DF2": 3.5, "RPBE": 1.8}, "spread_in_decades": 0.0}, {"celsius": 600, "log10_per_second": {"r²SCAN+rVV10": 7.3, "rev-vdW-DF2": 7.3, "RPBE": 6.2}, "spread_in_decades": 0.0}]}]}, "notes": ["A separate search found no form of the adsorbed product that lies more than 0.05 eV below the path's end in r²SCAN+rVV10."], "states": {"about": "All of these are r²SCAN+rVV10's, unless a key names another method. An atom's number is its place in the cell, and a bonded neighbour is any atom within about 1.3 times the sum of the covalent radii, which at a saddle can be a mere contact. Energies count from the surface before the step, with any arriving gas far away. An imaginary wavenumber is from DFT's curvature along a direction that the optimiser's model gave, so its size is a lower limit. Atoms' moments are Hirshfeld's. Where a molecule has no bound empty level, its LUMO is a state of its box. A d band's centre is taken from 10 eV below the Fermi level to 5 eV above. The dipole is the whole cell's, and is positive where its positive end is on top.", "in_order": [{"state": "the surface before the step", "is": "a minimum", "energy_eV": 0.0, "lengths_Å": {"Pt65–F68": 3.64, "Pt53–F68": 1.95}, "bonded_neighbours_Å": {"Pt53": "F68 1.95, 9 Pt at 2.76 to 2.83", "Pt65": "F67 1.97, F66 1.97, Pt51 2.58, Pt56 2.59", "F68": "Pt53 1.95"}, "bader_charges_e": {"Pt53": 0.33, "Pt65": 0.67, "F68": -0.57}, "work_function_eV": 6.08, "d_band_centres_from_the_fermi_level_eV": {"Pt53": -2.78, "Pt65": -2.02}, "dipole_e_Å": -0.15}, {"state": "the path's start", "is": "a minimum", "energy_eV": 0.0, "lengths_Å": {"Pt65–F68": 3.64, "Pt53–F68": 1.95}}, {"state": "the saddle", "is": "a saddle", "energy_eV": 0.68, "lengths_Å": {"Pt65–F68": 2.19, "Pt53–F68": 2.49}, "angles_deg": {"Pt53–F68–Pt65": 107}, "imaginary_wavenumber_per_cm": 192, "bonded_neighbours_Å": {"Pt53": "9 Pt at 2.77 to 2.85", "Pt65": "F67 1.97, F66 1.97, F68 2.19, Pt56 2.56, Pt51 2.61, Pt52 3.03", "F68": "Pt65 2.19"}, "bader_charges_e": {"Pt53": 0.12, "Pt65": 0.87, "F68": -0.61}, "work_function_eV": 6.26, "dipole_e_Å": -0.25}, {"state": "the path's end", "is": "a minimum", "energy_eV": -0.3, "lengths_Å": {"Pt65–F68": 1.91, "Pt53–F68": 5.48}, "bonded_neighbours_Å": {"Pt53": "9 Pt at 2.73 to 2.80", "Pt65": "F68 1.91, F66 1.98, F67 1.98, Pt51 2.57, Pt56 2.57", "F68": "Pt65 1.91"}, "bader_charges_e": {"Pt53": -0.03, "Pt65": 1.04, "F68": -0.54}, "work_function_eV": 6.83, "dipole_e_Å": -0.59}, {"state": "the surface after the step", "is": "a minimum", "bonded_neighbours_Å": {"Pt53": "9 Pt at 2.78 to 2.79"}, "bader_charges_e": {"Pt53": -0.05}, "work_function_eV": 5.82, "dipole_e_Å": 0.0}, {"state": "the leaving gas", "is": "a molecule of PtF₃", "lengths_Å": {"Pt65–F68": 1.86}, "bonded_neighbours_Å": {"Pt65": "F68 1.86, F67 1.86, F66 1.87", "F68": "Pt65 1.86"}, "bader_charges_e": {"Pt65": 1.47, "F68": -0.51}, "moments_muB": {"molecule": 1.0, "Pt65": 0.65, "F67": 0.18, "F68": 0.18}, "homo_lumo_gap_eV": {"r²SCAN+rVV10": 0.67}}]}, "structures": {"about": "Positions in Å of the reacting groups and the atoms that hold them, with the vacuum along +z. The minima and saddles are r²SCAN+rVV10's. The slab is periodic in its plane, so two bonded atoms may be printed a cell apart.", "the path's start": "Pt51 2.77 1.51 12.78; Pt52 1.28 4.04 12.79; Pt53 2.79 6.43 12.84; Pt55 5.61 1.58 12.79; Pt56 4.25 4.04 12.77; Pt65 3.42 2.82 14.90; F66 1.68 3.74 14.91; F67 5.14 1.88 14.99; F68 2.85 6.42 14.79", "the saddle": "Pt51 2.73 1.52 12.89; Pt52 1.22 4.03 12.74; Pt53 2.76 6.39 12.88; Pt55 5.52 1.58 12.81; Pt56 4.24 4.06 12.64; Pt65 3.25 3.19 14.83; F66 1.37 3.81 14.88; F67 5.05 2.41 14.98; F68 3.44 5.37 15.04", "the path's end": "Pt51 2.76 1.58 12.79; Pt52 1.30 4.06 12.81; Pt53 2.77 6.45 12.78; Pt55 5.59 1.59 12.81; Pt56 4.18 4.05 12.79; Pt65 3.44 2.83 14.93; F66 1.73 3.82 14.95; F67 5.15 1.84 14.96; F68 3.44 2.83 16.84"}, "notes_on_the_results": {"doubts": ["The program warned of the electronic state or energy of the surface before the step (unconfirmed nonmagnetic state).", "The program warned of the electronic state or energy of the path's start (unconfirmed nonmagnetic state).", "The program warned of the electronic state or energy of the saddle (unconfirmed nonmagnetic state).", "The program warned of the electronic state or energy of the path's end (unconfirmed nonmagnetic state).", "The program warned of the electronic state or energy of the surface after the step (unconfirmed nonmagnetic state)."]}, "run_times": ["search for an adatom's site with the learned potential PET-MAD and D3(BJ), 2 runs (68 atoms): 561 to 765 s each on 16 vCPUs (AMD EPYC).", "r²SCAN+rVV10 relaxation, with the learned potential PET-MAD choosing the steps, 7 runs (64 to 68 atoms): 165 to 619 s each on 16 vCPUs (AMD EPYC, AMD EPYC 9755, Intel Xeon).", "r²SCAN+rVV10 single point, with a search for lower electronic states, 9 runs (64 to 68 atoms): 1,330 to 3,104 s each on 16 vCPUs (AMD EPYC, Intel Xeon).", "r²SCAN+rVV10 relaxations of a molecule in the DFT code, from several shapes and spins (4 atoms): 2,376 s on 8 vCPUs (AMD EPYC).", "search for the step's paths with the learned potential PET-MAD and D3(BJ) (68 atoms): 565 s on 16 vCPUs (Intel Xeon).", "starts for a second search with the learned potential PET-MAD and D3(BJ) (68 atoms): 385 s on 8 vCPUs (AMD EPYC).", "searches for saddles and their ends with a learned potential, and not DFT, 6 runs (68 atoms): 20 to 83 s each on one shared H100.", "single points on a second search's paths with the learned potential PET-MAD and D3(BJ) (68 atoms): 49 s on 4 vCPUs (AMD EPYC).", "r²SCAN+rVV10 search for saddles and their ends in the DFT code, with the learned potential PET-MAD choosing the steps (68 atoms): 2,481 s on 16 vCPUs (AMD EPYC).", "r²SCAN+rVV10 relaxation of a molecule in the DFT code, with the learned potential PET-MAD choosing the steps, 2 runs (4 atoms): 112 to 185 s each on 8 vCPUs (AMD EPYC).", "r²SCAN+rVV10 single point of a molecule in the DFT code, with a search for lower electronic states, 2 runs (4 atoms): 42 to 48 s each on 8 vCPUs (AMD EPYC, Intel Xeon).", "rev-vdW-DF2 single point of a molecule in the DFT code, with a search for lower electronic states (4 atoms): 27 s on 8 vCPUs (AMD EPYC).", "RPBE single point of a molecule in the DFT code, with a search for lower electronic states (4 atoms): 20 s on 8 vCPUs (Intel Xeon).", "rev-vdW-DF2 single point, with a search for lower electronic states, 2 runs (68 atoms): 355 to 384 s each on 16 vCPUs (AMD EPYC).", "RPBE single point, with a search for lower electronic states, 2 runs (68 atoms): 539 to 946 s each on 16 vCPUs (AMD EPYC, Intel Xeon).", "rev-vdW-DF2 single points on 3 structures in the DFT code, with a search for lower electronic states (68 atoms): 1,536 s on 16 vCPUs (Intel Xeon).", "RPBE single points on 3 structures in the DFT code, with a search for lower electronic states (68 atoms): 844 s on 16 vCPUs (AMD EPYC).", "r²SCAN+rVV10 force constants by finite differences in the DFT code, 4 runs (64 to 68 atoms): 1,049 to 1,785 s each on 16 vCPUs (AMD EPYC).", "r²SCAN+rVV10 force constants by finite differences in the DFT code (4 atoms): 248 s on 8 vCPUs (Intel Xeon).", "search for paths from an adatom's other sides with the learned potential PET-MAD and D3(BJ) (68 atoms): 456 s on 16 vCPUs (Intel Xeon).", "relaxations with a learned potential, and not DFT (68 atoms): 1 s on one shared H100.", "r²SCAN+rVV10 rough relaxation of a proposed saddle across its mode in the DFT code, with the learned potential PET-MAD choosing the steps, 2 runs (68 atoms): 190 to 191 s each on 16 vCPUs (AMD EPYC 9755).", "r²SCAN+rVV10 rough relaxation of a proposed minimum in the DFT code, with the learned potential PET-MAD choosing the steps (68 atoms): 193 s on 16 vCPUs (AMD EPYC 9755)."]}